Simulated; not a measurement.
{"formula": "MgPtZn3", "space_group": "P2_1/m", "property": "relaxed structure and formation energy", "method": {"name": "r²SCAN", "program": "our DFT code", "known_error": "On alloys and other crystals with few anions or none in our tests, it missed measured formation enthalpies by 0.05 eV per atom and volumes by 1.5% on average. Its competing phases and elements may have used any of our builds. Put on one zero, their energies agreed within 0.13 meV per atom in nine of ten, but about one magnetic run in fifty ended in another state."}, "notes": ["A learned potential took the relaxation's first steps, and DFT finished it. No distortion of lower symmetry was looked for, except any that an order of spins or orbitals brings, so the crystal may be unstable against one.", "The values with spin–orbit coupling rest on a further run, with no atom moved. All the others leave it out. In our tests on six compounds, our DFT code and VASP differed by 0.01 eV per atom on average in the coupling's effect on the formation energy.", "The hull is built from a list of measured and predicted phases of these elements, in the same method. Most of those were relaxed by a learned potential and then loosely by DFT, which in a few left the potential's cell as it was.", "In our tests the cohesive energies of 22 transition metals missed by 0.4 eV per atom on average, and a compound carries its elements' errors in proportion.", "The states at the Fermi level are averaged over about 0.1 eV.", "A label such as Zn1 counts that element's sites, in the structure's order.", "The formation energy is relative to hcp Mg, fcc Pt and hcp Zn.", "Our list of phases has no other structure of this formula, so none was compared."], "values": {"formation_energy_eV_per_atom": -0.388, "energy_above_hull_meV_per_atom": 79, "cohesive_energy_eV_per_atom": 2.75, "band_gap_eV": 0.0, "states_at_fermi_level_per_eV_per_atom": 0.22, "unenhanced_sommerfeld_coefficient_mJ_per_K2_per_mol_of_atoms": 0.52, "density_g_per_cm3": 8.75, "volume_Å3_per_atom": 15.76, "magnetic_order": "none", "formation_energy_with_spin_orbit_eV_per_atom": -0.376, "band_gap_with_spin_orbit_eV": 0.0, "states_at_fermi_level_with_spin_orbit_per_eV_per_atom": 0.22, "dimensions_of_bonding": 3, "is_polar": false, "nearest_neighbours_Å": {"Zn–Zn": 2.47, "Pt–Zn": 2.49, "Mg–Pt": 2.73}, "neighbours": {"Mg": "3 Pt (2 at 2.73 and 1 at 2.88 Å) and 10 Zn at 2.81 to 3.28 Å", "Pt": "7 Zn at 2.49 to 2.87 Å and 3 Mg (2 at 2.73 and 1 at 2.88 Å)", "Zn1": "1 Pt at 2.49 Å, 6 Zn (2 at 2.58, 2 at 2.62 and 2 at 2.87 Å) and 4 Mg (1 at 2.84, 1 at 2.94 and 2 at 3.07 Å)", "Zn2": "5 Zn at 2.47 to 2.67 Å, 3 Pt (1 at 2.60, 1 at 2.62 and 1 at 2.87 Å) and 3 Mg (1 at 2.81, 1 at 2.89 and 1 at 3.28 Å)"}, "shortest_distances_of_other_pairs_Å": {"Pt–Pt": 3.28}, "lowest_mixture_of_other_formulas": [{"formula": "Mg2PtZn3", "space_group": "R-3m", "share_of_atoms": 0.6, "formation_energy_eV_per_atom": -0.485, "structure_is_from": "Alexandria"}, {"formula": "PtZn3", "space_group": "I4/mmm", "share_of_atoms": 0.4, "formation_energy_eV_per_atom": -0.441, "structure_is_from": "the Materials Project"}], "energy_above_that_mixture_meV_per_atom": 79}, "structure": {"cell": {"a": 4.868, "b": 5.14, "c": 6.299, "beta": 89.93}, "sites": [["Mg", "2e", 0.1387, 0.25, 0.2783], ["Pt", "2e", 0.879, 0.25, 0.8685], ["Zn", "2e", 0.6267, 0.25, 0.5255], ["Zn", "4f", 0.351, 0.0093, 0.8247]], "relaxed_in": "r²SCAN", "before_relaxation": {"source": "a calculated one from the Alexandria database", "space_group": "P2_1/m", "cell": {"a": 4.926, "b": 5.18, "c": 6.428, "beta": 90.83}, "sites": [["Mg", "2e", 0.1421, 0.25, 0.2741], ["Pt", "2e", 0.8764, 0.25, 0.8722], ["Zn", "2e", 0.6346, 0.25, 0.5248], ["Zn", "4f", 0.35, 0.0095, 0.824]]}}, "notes_on_the_results": {"notes": ["No lower state came from starting with parallel spins.", "Its electrons could fill whole bands, but these overlap the next by at least 1.31 eV."]}, "run_times": {"relaxation_and_ground_state": ["The learned potential PET-MAD, first guess at the structure, which DFT may not use (10 atoms): 10 s on 4 vCPUs (Intel Xeon).", "Our DFT code, r²SCAN single point, 2 runs (10 atoms): 12 s (60 k-points, spin-polarised) and 29 s (200 k-points, light settings) on 4 vCPUs (Intel Xeon).", "Our DFT code, r²SCAN single point, 3 runs (10 atoms): from 8 s (200 k-points, spin-polarised, light settings) to 9 s (576 k-points) on 16 vCPUs (Intel Xeon), summing to 25 s.", "Our DFT code, r²SCAN relaxation, 2 runs (10 atoms): 18 s (576 k-points, 4 steps) and 22 s (240 k-points, 6 steps) on 16 vCPUs (Intel Xeon).", "Our DFT code, r²SCAN single point with band energies (10 atoms, 300 k-points, bands at 420 k-points): 13 s on 16 vCPUs (Intel Xeon).", "Our DFT code, r²SCAN single point with density of states (10 atoms, 108 k-points, 864-point k-mesh for the density of states): 5 s on 16 vCPUs (Intel Xeon).", "Our DFT code, r²SCAN+SOC single point with density of states (10 atoms, 108 k-points, 864-point k-mesh for the density of states): 27 s on 16 vCPUs (Intel Xeon).", "Together these used 33 vCPU-minutes."]}}